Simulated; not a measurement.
{"formula": "Li4ScNp3S8", "space_group": "R-3m", "property": "band gap", "method": {"name": "HSE06, without phonons or spin–orbit coupling", "program": "dft", "known_error": "We have no test on such magnets, and in our tests on four magnetic dioxides of actinides HSE06 missed the measured gap by 0.3 eV on average."}, "notes": ["Whether the gap is direct is left open, since the calculated cell is nearly 4 copies of a smaller one, whose bands it folds together.", "HSE06 with spin–orbit coupling isn't set up here for magnets.", "Spin–orbit coupling, which is left out, splits a partly filled f shell, and may change this gap markedly.", "The remaining notes are on the crystal's structure and ground state.", "A partly filled 5f shell has several states in r²SCAN, and a calculation can end in one that is up to 0.1 eV per atom above the lowest, with another gap and another ranking of the magnetic orders.", "The ground state's moments on neptunium are the spins alone, without the orbital moments that spin–orbit coupling brings. The real moments on neptunium, and their order, may be quite different, or they may vanish.", "r²SCAN puts the filled 5f levels of neptunium too high and the empty ones too low, which can close a gap, and then makes its magnetic order unreliable.", "r²SCAN can give a metal moments that are too large, or that the real one lacks, and can choose the wrong order."], "caution": "The crystal's structure or ground state is in some doubt; see the notes after the results.", "structure": {"cell": {"a": 7.899, "c": 18.436}, "sites": [["Li", "3a", 0, 0, 0], ["Li", "9e", 0.5, 0, 0], ["Sc", "3b", 0, 0, 0.5], ["Np", "9d", 0.5, 0, 0.5], ["S", "6c", 0, 0, 0.2519], ["S", "18h", 0.1581, 0.8419, 0.5825]], "relaxed_in": "r²SCAN", "starting_structure": "a calculated one from the Alexandria database"}, "values": {"band_gap_eV": 0.71, "gap_type": null, "least_direct_gap_eV": null, "band_gap_with_spin_orbit_eV": null}, "ground_state": {"method": "r²SCAN", "program": "dft", "energy_above_hull_meV_per_atom": 40, "band_gap_eV": 0.0, "band_gap_with_spin_orbit_eV": 0.0, "magnetic_order": "ferromagnetic", "kind_of_order_is_decided_in_this_method": false}, "notes_on_the_results": {"notes": ["The structure was relaxed as a metal's, since r²SCAN leaves it no gap.", "The remaining notes are on the crystal's structure and ground state.", "The magnetic order is undecided, since the lowest states are too close to rank with confidence.", "The gap depends on the order: in r²SCAN and on the same k-points, another state, with opposed spins and no net moment, has a gap of 0.22 eV.", "The ground state's bands, in r²SCAN, touch or overlap only slightly, and that functional can close a real gap."]}, "run_times": {"this_property": ["HSE06 single point with band energies, 2 runs (16 atoms, 4×4×4 k-mesh, spin-polarised): 11 min (bands at 2 k-points) and 11 min (bands at 3 k-points) on 16 vCPUs (Intel Xeon).", "HSE06 single point with band energies (16 atoms, 4×4×4 k-mesh, bands at 2 k-points, spin-polarised): 7.7 min on 32 vCPUs (Intel Xeon).", "PBEsol+U single point, 2 runs (16 atoms, 2×2×2 k-mesh, spin-polarised): 11 s to 2.5 min each on 4 vCPUs (Intel Xeon).", "PBEsol+U search for the lowest filling of the orbitals (16 atoms, 2×2×2 k-mesh, spin-polarised, light settings): 74 s on 4 vCPUs (Intel Xeon).", "Together these used 10 vCPU-hours."]}}